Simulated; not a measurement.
{"formula": "Mg2Co3Sn", "space_group": "R-3m", "property": "relaxed structure and formation energy", "method": {"name": "r²SCAN", "program": "dft", "known_error": "On magnetic metals in our tests, it missed measured formation enthalpies by 0.08 eV per atom and volumes by 2% on average. Its competing phases and elements may have used any of our builds. Put on one zero, their energies agreed within 0.13 meV per atom in nine of ten, but about one magnetic run in fifty ended in another state."}, "notes": ["A learned potential took the relaxation's first steps, and DFT finished it. No distortion of lower symmetry was looked for, except any that an order of spins or orbitals brings, so the crystal may be unstable against one.", "The values with spin–orbit coupling rest on a further run, with no atom moved and the spins started along c. All the others leave it out.", "The hull is built from a list of measured and predicted phases of these elements, in the same method. Most of those were relaxed by a learned potential and then loosely by DFT, which in a few left the potential's cell as it was.", "In our tests the cohesive energies of 22 transition metals missed by 0.4 eV per atom on average, and a compound carries its elements' errors in proportion.", "The states at the Fermi level are averaged over about 0.1 eV.", "The formation energy is relative to hcp Mg, ferromagnetic fcc Co (lower in r²SCAN than its usual form) and grey Sn.", "Our list of phases has no other structure of this formula, so none was compared.", "r²SCAN puts the magnetic metals Cr, Fe and Co too low in energy beside many of their compounds, so one that has been made can seem unstable, most of all where that element is among its competing phases. In our tests, the formation energies of CoSb, Co₂P, Zr₂Co, HfCo₂, FeGe, FeSi and Cr₃Si lay about 0.1 to 0.2 eV per atom above measured ones, but those of Pt's alloys with Cr or Fe (CrPt₃, FePt, FePt₃ and Fe₃Pt) lay about as far below. r²SCAN puts grey tin, the reference for Sn, about 0.1 eV per atom too far below white tin, the metal (against the real difference in Mehl et al., arXiv:2010.07168). So a metal's formation energy can be about 0.1 eV too high for each Sn atom, as our fit to measured intermetallics also finds, with a wide scatter. That changes its energy above the hull only where elemental Sn is a competing phase.", "r²SCAN can give a metal moments that are too large, or that the real one lacks, and can choose the wrong order."], "structure": {"cell": {"a": 5.023, "c": 12.788}, "sites": [["Mg", "6c", 0, 0, 0.386], ["Co", "9d", 0.5, 0, 0.5], ["Sn", "3a", 0, 0, 0]], "relaxed_in": "r²SCAN", "before_relaxation": {"source": "a guess, made by putting other elements into a known structure and scaling its cell", "space_group": "R-3m", "cell": {"a": 5.113, "c": 11.972}, "sites": [["Mg", "6c", 0, 0, 0.3772], ["Co", "9d", 0.5, 0, 0.5], ["Sn", "3a", 0, 0, 0]]}}, "values": {"formation_energy_eV_per_atom": 0.004, "energy_above_hull_meV_per_atom": 134, "cohesive_energy_eV_per_atom": 3.47, "band_gap_eV": 0.0, "states_at_fermi_level_per_eV_per_atom": 0.35, "unenhanced_sommerfeld_coefficient_mJ_per_K2_per_mol_of_atoms": 0.82, "density_g_per_cm3": 6.14, "volume_Å3_per_atom": 15.52, "magnetic_order": "ferromagnetic", "kind_of_order_is_decided_in_this_method": true, "net_moment_μB_per_formula_unit": 4.85, "formation_energy_with_spin_orbit_eV_per_atom": 0.004, "band_gap_with_spin_orbit_eV": 0.0, "states_at_fermi_level_with_spin_orbit_per_eV_per_atom": 0.39, "dimensions_of_bonding": 3, "is_polar": false, "nearest_neighbours_Å": {"Co–Co": 2.51, "Co–Sn": 2.58, "Mg–Co": 2.9}, "neighbours": {"Mg": "9 Co (6 at 2.90 and 3 at 3.16 Å), 4 Mg (1 at 2.91 and 3 at 3.20 Å) and 3 Sn at 2.98 Å", "Co": "4 Co at 2.51 Å, 2 Sn at 2.58 Å and 6 Mg (4 at 2.90 and 2 at 3.16 Å) [icosahedron]", "Sn": "6 Co at 2.58 Å and 6 Mg at 2.98 Å [icosahedron]"}, "lowest_mixture_of_other_formulas": [{"formula": "Mg2Sn", "space_group": "Fm-3m", "share_of_atoms": 0.5, "formation_energy_eV_per_atom": -0.26, "structure_is_from": "the Materials Project"}, {"formula": "Co", "share_of_atoms": 0.5}], "energy_above_that_mixture_meV_per_atom": 134}, "run_times": {"relaxation_and_ground_state": ["The learned potential PET-OMat, first guess at the structure, which DFT may not use (6 atoms): 10 s on 4 vCPUs (AMD EPYC).", "r²SCAN single point, 6 runs: from 6 s (6 atoms, 100 k-points, spin-polarised) to 29 s (6 atoms, 8×8×8 k-mesh, spin-polarised, light settings) on 4 vCPUs (AMD EPYC), summing to 98 s.", "r²SCAN single point, 9 runs (spin-polarised): from 11 s (12 atoms, 256 k-points, light settings) to 26 s (24 atoms, 256 k-points) on 16 vCPUs (AMD EPYC), summing to 2.2 min.", "r²SCAN relaxation, 5 runs (spin-polarised): from 11 s (6 atoms, 432 k-points, 5 steps) to 56 s (24 atoms, 256 k-points, 5 steps) on 16 vCPUs (AMD EPYC), summing to 1.9 min.", "r²SCAN single point with band energies (6 atoms, 1,024 k-points, bands at 247 k-points, spin-polarised): 15 s on 16 vCPUs (AMD EPYC).", "r²SCAN single point with density of states (6 atoms, 6×6×6 k-mesh, 12×12×12 k-mesh for the density of states, spin-polarised): 13 s on 16 vCPUs (AMD EPYC).", "r²SCAN+SOC single point with density of states (6 atoms, 6×6×6 k-mesh, 12×12×12 k-mesh for the density of states): 19 s on 16 vCPUs (AMD EPYC).", "Together these used 87 vCPU-minutes."]}}